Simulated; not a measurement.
{"formula": "Cu3(SeO3)2F2", "space_group": "C2/m", "property": "electronic permittivity and Born charges", "method": {"name": "HSE06 perturbation theory, with the ions held, on the structure from r²SCAN+rVV10, in its magnetic order", "program": "dft", "known_error": "In our tests of HSE06 on 15 magnetic insulators, beside four in which it gave no value or didn't finish, the electronic permittivity was typically 6% from the measured one, and no crystal's mean error was much over 10%, except in two compounds of Eu, whose values were 20 and 51% too high, but no tested crystal was made of layers or chains."}, "notes": ["The indices and the reflectance, at normal incidence, hold well below the gap and above the vibrations, and the polarisability is by Clausius and Mossotti's relation. A single permittivity is a mean over directions, and the single index and the reflectance follow from the mean electronic permittivity. The principal indices are listed lowest first, and the birefringence is their spread.", "Tensors have x along a and y in the plane of a and b, and a Born tensor is that of the atom at its site's listed position, with a row for each direction of the field. An element's sites are numbered in the structure's order.", "The structure's stability wasn't tested in HSE06.", "The remaining notes are on the crystal's structure and ground state.", "r²SCAN binds monovalent Cu in oxides too weakly against divalent Cu and the metal, by about 0.1 eV for each Cu atom in our test against measurement. So it makes Cu₂O unstable against CuO and Cu, though the real one is stable.", "Without a U, the gap in r²SCAN+rVV10 of a compound with moments on an open d shell can be several times too narrow.", "r²SCAN+rVV10 can choose the wrong magnetic order, or give one to a crystal that really has none."], "caution": "Some of these results are doubtful; see the notes after them.", "values": {"electronic_permittivity": 3.44, "refractive_index": 1.85, "principal_refractive_indices": [1.748, 1.858, 1.951], "birefringence": 0.203, "reflectance_below_the_gap": 0.09, "electronic_polarisability_Å3_per_formula_unit": 18.1, "electronic_permittivity_tensor": [[3.74, 0, -0.22], [0, 3.45, 0], [-0.22, 0, 3.13]], "born_charges_e": [{"site": "Cu1", "mean": 1.83, "tensor": [[2.07, 0, -1.09], [0, 1.23, 0], [-0.93, 0, 2.19]]}, {"site": "Cu2", "mean": 2.31, "tensor": [[2.35, 0, -0.05], [0, 2.74, 0], [-0.08, 0, 1.85]]}, {"site": "Se", "mean": 2.79, "tensor": [[3.78, 0, 0.09], [0, 2.44, 0], [-0.26, 0, 2.16]]}, {"site": "O1", "mean": -1.63, "tensor": [[-2.79, 0, -1.17], [0, -0.79, 0], [-0.24, 0, -1.32]]}, {"site": "O2", "mean": -1.56, "tensor": [[-1.47, 0.37, 0.66], [0.49, -2.0, -0.25], [0.33, 0.13, -1.19]]}, {"site": "F", "mean": -1.28, "tensor": [[-1.43, 0, 0.35], [0, -1.0, 0], [0.39, 0, -1.4]]}]}, "structure": {"cell": {"a": 8.665, "b": 6.171, "c": 6.677, "beta": 109.04}, "sites": [["Cu", "2a", 0, 0, 0], ["Cu", "4i", 0.4583, 0, 0.2387], ["Se", "4i", 0.1587, 0, 0.6939], ["O", "4i", 0.3513, 0, 0.8562], ["O", "8j", 0.0674, 0.1916, 0.8134], ["F", "4i", 0.3151, 0, 0.393]], "relaxed_in": "r²SCAN+rVV10", "starting_structure": "a calculated one, made by putting other elements into a structure from the Materials Project or the Crystallography Open Database and relaxing it with the learned potential PET-OMat"}, "ground_state": {"method": "r²SCAN+rVV10", "program": "dft", "energy_above_hull_meV_per_atom": 61, "magnetic_order": "antiferromagnetic"}, "notes_on_the_results": {"notes": ["Light that passes straight through the layers has indices of 1.858 and 1.929, which differ by 0.071.", "Where the gap without exact exchange is narrow or closed, as it is here, HSE06's electronic permittivity can be far off."]}, "run_times": {"this_property": ["HSE06 single point (26 atoms, 30 k-points, spin-polarised): 65 s on 16 vCPUs (AMD EPYC).", "HSE06 DFPT permittivity and Born charges with their ground state (26 atoms, 30 k-points, further k-points of its own for the field's response, spin-polarised): 7.5 min on 32 vCPUs (AMD EPYC).", "Together these used 4.3 vCPU-hours."]}}